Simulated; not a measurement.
{"formula": "YIrBi", "space_group": "F-43m", "property": "plasma frequency and Fermi velocity", "method": {"name": "r²SCAN+rVV10", "program": "The DFT code and BoltzTraP2 26.3.1", "known_error": "In our tests on 28 metals, its plasma frequencies missed the measured ones by 13% in the median and were mostly too high, most of all in the magnets Fe and FeSn, at 1.7 and 2.6 times the measured."}, "notes": ["BoltzTraP2 interpolated the bands from 104 irreducible k-points. The sums over the Fermi surface are at 300 K, without spin–orbit coupling. The plasma frequency is Drude's, unscreened. All electrons are taken to have one mean free path λ, which isn't calculated. Correlations that make electrons heavier are left out."], "values": {"plasma_frequency_eV": 4.3, "rms_fermi_velocity_1e5_m_per_s": 4.52, "resistivity_times_mean_free_path_1e-16_ohm_m2": 12.7}, "structure": {"cell": {"a": 6.632}, "sites": [["Y", "4a", 0, 0, 0], ["Ir", "4c", 0.25, 0.25, 0.25], ["Bi", "4b", 0.5, 0.5, 0.5]], "relaxed_in": "r²SCAN+rVV10", "starting_structure": "a calculated one from the Open Quantum Materials Database"}, "ground_state": {"method": "r²SCAN+rVV10", "program": "dft", "energy_above_hull_meV_per_atom": 110, "magnetic_order": "none"}, "notes_on_the_results": {"notes": ["On their own k-mesh, these sums have 0.84 states per eV and atom at the Fermi level."]}, "run_times": {"this_property": ["r²SCAN+rVV10 single point with band energies, 3 runs (3 atoms, 9×9×9 k-mesh): from 6 s (bands at 45 k-points) to 24 s (bands at 320 k-points) on 4 vCPUs (Intel Xeon), summing to 37 s.", "BoltzTraP2, band interpolation and Boltzmann transport, 2 runs (3 atoms, 3 bands): 4 s (45 irreducible k-points) and 4 s (104 irreducible k-points) on 4 vCPUs (Intel Xeon).", "Together these used 3.0 vCPU-minutes."]}}